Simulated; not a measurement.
{"film": "amorphous In–Ga–Zn oxide (In:Ga:Zn = 1:4:1)", "defect": "an oxygen vacancy", "method": "Plane-wave PAW DFT in VASP 6.6.1, with the potentials In_d, Ga_d_GW, Zn, O and H, at 450 eV, in a periodic amorphous cell of about 72 metal atoms, made self-consistent at the one k-point (¼, ¼, ¼). Each run begins with a rough one in PBEsol, which in a charged cell gives a BRMIX warning, as it starts from neutral atoms. Every run is a single point at a structure that r²SCAN relaxed in our DFT code, in a cell that a learned potential had quenched. A defect's structure is a minimum from a search about one site. It needn't be the lowest there, nor its charge the stable one. The cell has one defect for about 100 O, and a uniform background cancels any charge. Its O are matched to the perfect film's by the least movement, which also names any vacant site, and a distance from the defect is from the nearest of that site and its H. r²SCAN and LAK are meta-GGAs, and HSE06 is a screened hybrid. A shift is a core electron's binding energy, as XPS sees it, less its element's mean in the perfect cell. An initial-state shift has no hole, and is that of the depth of r²SCAN's 1s level, for the metals too. A shift with the hole comes from the cost in total energy of taking an electron from one atom's O 1s, In 3d, Ga 2p or Zn 2p shell and out of the cell, while the valence electrons relax, without spin, and the atoms and the other core electrons are held. That cost less the 1s level's depth is set against its mean over eight O, or two atoms of that metal, drawn at random from the perfect cell, and the difference is added to the initial-state shift. A defect's cell is aligned with the perfect one on the levels of the half of the atoms that lie furthest from the defect. The atoms described are any hydroxyl's O, the nearest metal to any H on metal and, where electrons are trapped, the nearby metal or pair of metals whose spheres gain most s electrons in r²SCAN. Beside an H, those must also match the metals that hold the electrons in our DFT code. If that leaves no O or no metal, the most changed one is added, which is that within 4 Å whose 1s level the defect moves most, up or down. In, Ga and Zn count as bonded to O within 2.65, 2.35 and 2.5 Å, and to H within 2.45, 2.2 and 2.25, and H to O within 1.3.", "film's_making": "The film is modelled by 8 cubic, periodic and stoichiometric cells of 174 atoms, with no surface and no hydrogen of their own. A learned potential cooled each from a melt, at 10 K/ps from 1,900 to 700 K, at no pressure. r²SCAN relaxed the cells to zero pressure, though a cube keeps a shear stress of about 1 GPa, and aged them: it put a vacancy (neutral, and +2) or a proton at each O, or a hydride beside each metal atom, relaxed, undid that and relaxed again, and kept any form that was over 0.04 eV lower with no O–O or metal–metal bond. A wider search can still find lower ones. A sputtered or ALD film isn't made so, and its structure may differ.", "known_errors": "An initial-state shift can have the wrong sign beside a defect: in our first 450 or so defects, r²SCAN's hole added 0.4 to 1.0 eV at a hydroxyl, and took 0.3 to 1.0 eV from a metal with trapped electrons, 0.2 ± 0.1 from a hydride's metal and 0.1 ± 0.2 from an O beside a vacancy. Beside a charged defect that was alone, with no free carriers, the shifts would be roughly 0.2 eV higher for each positive charge and lower for each negative one, which can be 100% of them, and that isn't added. The few drawn atoms leave the zero of the shifts with a hole unsure by about 0.04 eV, or 8% of a shift of 0.5 eV. In five defects' cells, a cutoff of 600 eV or four k-points moved r²SCAN's shifts by at most 0.01 eV, or 2% of their mean size. Between gases, such shifts were within about 5% of those of PySCF with all electrons, though each metal had only two or three gases. No larger cell was tried, and no second code has repeated a film.", "lab_check": "Against hydroxyls' measured O 1s shifts in eight crystalline hydroxides and oxyhydroxides, r²SCAN's were 14% (0.16 eV) off on average, mostly too small, which passes our bar of 25%. LAK's and HSE06's were 12% off. In amorphous InGaZnO₄, ZnGa₂O₄ and ZnAl₂O₄, seven separations of O 1s from a metal's line, less the same in that metal's own oxide, were 92% (0.23 eV) off in r²SCAN, which misses that bar, though the sources themselves scatter by 0.1 to 0.3 eV. The shifts of metal–metal bonds in GaSe and InSe had the right sign and were 33% too small, but are too few for a test. No shift at a vacancy or a hydride was checked.", "series": "XPS shifts: oxygen vacancies in amorphous In–Ga–Zn oxide (In:Ga:Zn = 1:4:1)", "cell": {"name": "cell 4, site 149", "atoms_with_no_defect": "In12 Ga48 Zn12 O102", "side_Å": 12.87, "film's_density_g/cm³": 5.53}, "charge": "0", "metals_about_the_vacant_site_in_the_perfect_film": "InGa2Zn", "atoms_within_4_Å_of_the_defect_or_described_below,_by_their_numbers_in_this_cell,_xyz_in_Å": "the vacant site: 0.00 0.00 0.00; Ga 48: -0.94 -0.76 0.87; Zn 70: 0.60 1.15 1.13; Ga 33: -0.41 1.40 -1.78; In 2: 1.23 -1.61 -1.15; O 92: 1.15 0.28 -2.15; O 155: 0.68 2.41 -0.57; O 99: 0.02 -2.56 0.40; O 139: -2.48 -0.90 -0.21; O 79: -2.03 1.78 -0.88; O 83: 2.73 -1.02 0.26; O 171: -1.55 0.05 -2.72; O 75: -1.76 -0.83 2.55; O 170: -0.46 1.95 2.59; O 82: 2.40 1.25 1.97; O 169: 1.37 -1.42 2.76; O 118: -0.53 -2.56 -2.21; Ga 26: -3.07 0.31 -1.62; Ga 58: 2.82 -0.53 2.09; In 0: 2.60 1.86 -1.84; Ga 55: -1.15 -3.50 -0.76; Ga 42: -1.61 0.85 3.48", "atoms": [{"line": "O 1s of atom 92", "is": "the most changed O within 4 Å", "neighbours_(and_how_many_O_each_metal_has)": "Ga at 1.95 Å (5 O), Ga at 2.10 Å (5 O), In at 2.14 Å (5 O), In at 2.17 Å (6 O)", "from_the_defect_Å": 2.45, "in_the_perfect_film": "Ga at 1.97 Å (5 O), Ga at 1.99 Å (6 O), In at 2.16 Å (6 O), In at 2.17 Å (6 O)", "moved_from_there_Å": 0.16, "initial-state_shift_in_r²SCAN_eV": 0.54, "of_which_the_change_from_the_perfect_film_eV": 0.39, "shift_with_the_hole_eV": {"r²SCAN": 0.25, "LAK": 0.24, "HSE06": 0.28}}, {"line": "Ga 2p of atom 48", "is": "a metal with a share of the trapped electrons", "neighbours": "O at 1.87, 1.89 and 2.09 Å; nearest metal Zn at 2.47 Å", "from_the_defect_Å": 1.49, "in_the_perfect_film": "O at 1.81, 1.83, 1.84 and 1.94 Å; nearest metal Ga at 3.02 Å", "moved_from_there_Å": 0.42, "s_electrons_gained_in_r²SCAN": 0.13, "initial-state_shift_in_r²SCAN_eV": -0.14, "of_which_the_change_from_the_perfect_film_eV": -0.12, "shift_with_the_hole_eV": {"r²SCAN": -0.67, "LAK": -0.69, "HSE06": -0.72}}, {"line": "Zn 2p of atom 70", "is": "a metal with a share of the trapped electrons", "neighbours": "O at 1.98, 2.00 and 2.12 Å; nearest metal Ga at 2.47 Å", "from_the_defect_Å": 1.71, "in_the_perfect_film": "O at 1.94, 1.95, 1.97, 2.10 and 2.48 Å; nearest metal Ga at 2.96 Å", "moved_from_there_Å": 0.31, "s_electrons_gained_in_r²SCAN": 0.06, "initial-state_shift_in_r²SCAN_eV": 0.27, "of_which_the_change_from_the_perfect_film_eV": 0.6, "shift_with_the_hole_eV": {"r²SCAN": -0.35, "LAK": -0.37, "HSE06": -0.43}}], "other_atoms_within_4_Å": {"columns": "the atom (and its neighbours), its distance from the defect in Å, its initial-state shift in r²SCAN, and the change in that from the perfect film, in eV", "rows": ["Ga 33 (5 O, was 6 O) 2.30 0.25 0.35", "In 2 (5 O, was 6 O) 2.33 0.66 0.23", "O 155 (InGa2Zn) 2.57 0.30 0.24", "O 99 (InGa2Zn) 2.59 0.48 0.00", "O 139 (Ga3) 2.65 -0.46 -0.06", "O 79 (Ga3) 2.84 0.38 0.30", "O 83 (InGa2) 2.93 0.11 0.07", "O 171 (Ga3Zn) 3.13 0.01 0.16", "O 75 (Ga3) 3.21 -0.36 -0.34", "O 170 (Ga2Zn) 3.27 -0.50 -0.11", "O 82 (Ga2Zn) 3.35 -0.54 -0.02", "O 169 (Ga2Zn) 3.39 -0.38 -0.13", "O 118 (InGa2) 3.42 0.07 0.04", "Ga 26 (5 O) 3.48 -0.24 0.04", "Ga 58 (4 O) 3.55 -0.35 -0.01", "In 0 (6 O) 3.69 0.16 0.10", "Ga 55 (4 O) 3.77 0.53 -0.01", "Ga 42 (5 O) 3.92 -0.16 -0.08"]}, "initial-state_shifts_in_r²SCAN_of_the_cell's_101_O": {"mean_change_from_the_perfect_film_of_the_12_within_4_Å_eV": 0.05, "greatest_eV": {"here": 0.9, "at_the_same_sites_in_the_perfect_film": 0.89}, "number_over_+0.8_eV": {"here": 3, "at_the_same_sites_in_the_perfect_film": 3}}, "mean_seconds_for_one_hole_on_16_vCPUs,_with_the_last_two_starting_from_r²SCAN's_orbitals": {"the start in PBEsol": 306, "r²SCAN": 495, "LAK": 471, "HSE06": 4150}, "run_times": ["r²SCAN ground state, with core levels and field gradients, in VASP, 2 runs (173 to 174 atoms): 825 to 909 s each on 16 vCPUs (Intel Xeon).", "single points with a core hole in r²SCAN, then LAK, then HSE06, in VASP, 3 runs (173 atoms): 4,370 to 6,829 s each on 16 vCPUs (AMD EPYC, Intel Xeon).", "LAK ground state, with core levels and field gradients, in VASP (173 atoms): 837 s on 16 vCPUs (AMD EPYC).", "HSE06 ground state, with core levels and field gradients, in VASP (173 atoms): 4,433 s on 16 vCPUs (AMD EPYC)."]}